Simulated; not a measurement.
{"formula": "LaSnS", "space_group": "P4/nmm", "property": "optical response and colour of a metal", "method": {"name": "r²SCAN+rVV10", "program": "dft", "known_error": "In our tests on 21 metals, its reflectance near 633 nm missed the measured one by 4 percentage points in the median, but by 19 to 28 in copper, TiN and AuAl₂, and in an earlier test by 38 in VN."}, "notes": ["The spectrum is that of independent particles, without local fields or spin–orbit coupling. The free electrons' damping isn't calculated, but taken as 0.1 eV. The transitions between bands are smeared by 0.1 eV, and their lifetimes, which would smooth peaks and dips, are left out.", "A reflectance is a flat surface's at normal incidence, and the colour is that of its mirror reflection in daylight. They and ε are means over polarisations. The film is free-standing and has that mean ε, and the sunlight is AM1.5G. The sphere is far smaller than the wavelength, and a value for a range is a mean over photon energy.", "r²SCAN+rVV10 misplaces the f levels of La, so the transitions from or to them are unreliable.", "The lowest plasmon is taken as the first energy at which ε₁ rises through zero with an ε₂ under 2, or under 5 if that zero is sharp. The strongest peak of energy loss can lie far higher. Over 8 eV ε₁ often grazes zero, so the plasmon can be many eV wide, and another zero could have counted. Its energy hasn't been tested against measurement."], "structure": {"origin_choice": 2, "cell": {"a": 4.117, "c": 9.374}, "sites": [["La", "2c", 0.25, 0.25, 0.313], ["Sn", "2a", 0.75, 0.25, 0], ["S", "2c", 0.25, 0.25, 0.6254]], "relaxed_in": "r²SCAN+rVV10", "starting_structure": "a calculated one from the Alexandria database"}, "values": {"unscreened_plasma_energy_of_free_electrons_eV": 5.11, "least_unscreened_plasma_energy_over_polarisations_eV": 1.49, "polarisation_of_plasmon_and_onset": "across c", "lowest_plasmon_eV": 13.71, "interband_onset_eV": null, "reflectance_percent": {"450 nm": 34, "550 nm": 35, "633 nm": 45, "650 nm": 49}, "permittivity_at_633_nm": {"ε1": 3.3, "ε2": 4.8}, "interband_ε2": {"0.5 eV": 3.8, "0.75 eV": 1.8, "1 eV": 3.0, "1.25 eV": 13, "1.5 eV": 6.2, "2 eV": 4.7, "3 eV": 7.9, "5 eV": 7.8}, "colour_CIELAB": {"L*": 66, "a*": 5, "b*": 2, "C*": 6}, "sunlight_absorbed_by_an_opaque_piece_percent": 49, "daylight_through_a_10_nm_film_percent": 52, "width_of_hyperbolic_range_eV": 0.51, "absorption_of_a_small_sphere_in_water_um2_per_um3": {"400 to 700 nm": 23, "700 to 1350 nm": 5.8}, "mean_interband_ε2_from_800_to_2500_nm": 5.6}, "ground_state": {"method": "r²SCAN+rVV10", "program": "dft", "energy_above_hull_meV_per_atom": 18, "magnetic_order": "none"}, "notes_on_the_results": {"notes": ["The free electrons' plasma energy is 5.11 eV (6.2 across c and 1.5 along c). The plasmon is given for light polarised across c, where the crystal conducts best. That polarisation's ε₁ first rises through zero at 2.14 eV, but with an ε₂ of 5.2 that is too damped to count as a plasmon. The lowest zero that is sharp, or has little loss, is the plasmon at 13.71 eV.", "Up to 8 eV, the mean ε₂ of the transitions between bands has local peaks of 13 at 1.3 eV, 9.3 at 3.6 eV and 8.7 at 5.9 eV. For light polarised across c, the ε₂ of the transitions between bands is already over 1 at 0.3 eV, the lowest energy that is looked at, so no onset is given. A clear window, in which it stays under 1 just above the plasmon, is looked for only where the plasmon lies under 5 eV.", "At 633 nm, by axis, ε is −3.0 + 4.4i across c and 16 + 5.6i along c. Depending on the polarisation, it reflects 49% across c and 38% along c, a contrast of 12 points by the unrounded values.", "Between 0.5 and 5 eV, a small sphere of it in water absorbs with its most prominent peak at 1.96 eV, where its cross-section for each volume is 32 μm² per μm³ and ε is −3.0 + 4.4i for the polarisation that absorbs most. By 5 eV that cross-section has risen further, to 58. The sphere's plasmon needs ε₁ near −3.5 and a small ε₂.", "From 1.36 eV to 1.87 eV the crystal is hyperbolic: ε₁ is negative for one polarisation and positive for another, and in both larger in size than ε₂. The loss matters least at 1.64 eV, where ε is −10 + 6.4i across c and 13 + 1.5i along c. Its lower end is set by the negative ε₁, and just beyond it ε is −17 + 17i across c. Its upper end is set by the negative ε₁, and just beyond it ε is −4.5 + 4.5i across c. The next widest such range is from 0.64 to 1.10 eV."]}, "run_times": {"this_property": ["r²SCAN+rVV10 single point with independent-particle optics (6 atoms, 384 k-points, 192-point k-mesh for the optics, 101 bands, k·p interpolation between the k-points): 57 s on 4 vCPUs (AMD EPYC)."]}}